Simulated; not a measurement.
{"formula": "Nb6MoIr", "space_group": "Amm2", "property": "plasma frequency and Fermi velocity", "method": {"name": "r²SCAN", "program": "The DFT code and BoltzTraP2 26.3.1", "known_error": "In our tests on 28 metals, its plasma frequencies missed the measured ones by 13% in the median and were mostly too high, most of all in the magnets Fe and FeSn, at 1.7 and 2.6 times the measured."}, "notes": ["BoltzTraP2 interpolated the bands from 4741 irreducible k-points. The sums over the Fermi surface are at 300 K, without spin–orbit coupling. The plasma frequency is Drude's, unscreened. All electrons are taken to have one mean free path λ, which isn't calculated. Correlations that make electrons heavier are left out."], "values": {"plasma_frequency_eV": 5.63, "rms_fermi_velocity_1e5_m_per_s": 6.4, "resistivity_times_mean_free_path_1e-16_ohm_m2": 10.6, "lowest_plasma_frequency_eV": 5.17, "highest_plasma_frequency_eV": 6.2, "resistivity_times_mean_free_path_along_best_axis_1e-16_ohm_m2": 9.03, "resistivity_times_mean_free_path_along_worst_axis_1e-16_ohm_m2": 11.8}, "structure": {"cell": {"a": 4.566, "b": 6.483, "c": 9.205}, "sites": [["Nb", "2a", 0, 0, 0], ["Nb", "2b", 0.5, 0, 0.2493], ["Nb", "4d", 0, 0.2497, 0.2501], ["Nb", "4e", 0.5, 0.2468, 0.4998], ["Mo", "2a", 0, 0, 0.5], ["Ir", "2b", 0.5, 0, 0.7504]], "relaxed_in": "r²SCAN", "starting_structure": "a calculated one from the Alexandria database"}, "ground_state": {"method": "r²SCAN", "program": "dft", "energy_above_hull_meV_per_atom": 25, "magnetic_order": "none"}, "notes_on_the_results": {"notes": ["The plasma frequency is 6.20 eV along b, 5.46 along a and 5.17 along c, with a root mean square of 5.63. On their own k-mesh, these sums have 0.50 states per eV and atom at the Fermi level.", "The resistivity times λ is 9.03 × 10⁻¹⁶ Ω m² along b, 11.4 along a and 11.8 along c, with a harmonic mean of 10.6."]}, "run_times": {"this_property": ["r²SCAN single point with band energies (8 atoms, 360 k-points, bands at 96 k-points): 25 s on 4 vCPUs (AMD EPYC).", "r²SCAN single point with band energies, 12 runs (8 atoms, 360 k-points): from 15 s (bands at 275 k-points) to 31 s (bands at 1,185 k-points) on 16 vCPUs (AMD EPYC), summing to 4.7 min.", "BoltzTraP2, band interpolation and Boltzmann transport, 4 runs (8 atoms, 8 bands): from 9 s (96 irreducible k-points) to 22 s (1,768 irreducible k-points) on 4 vCPUs (AMD EPYC), summing to 49 s.", "BoltzTraP2, band interpolation and Boltzmann transport (8 atoms, 8 bands, 4,741 irreducible k-points): 89 s on 32 vCPUs (AMD EPYC).", "Together these used 2.1 vCPU-hours."]}}